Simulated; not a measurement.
{"formula": "Ga4BiAs3", "space_group": "P-43m", "property": "plasma frequency and Fermi velocity", "method": {"name": "r²SCAN+rVV10", "program": "The DFT code and BoltzTraP2 26.3.1", "known_error": "In our tests on 28 metals, its plasma frequencies missed the measured ones by 13% in the median and were mostly too high, most of all in the magnets Fe and FeSn, at 1.7 and 2.6 times the measured."}, "caution": "Some of these results are doubtful; see the notes after them.", "values": {"plasma_frequency_eV": null, "rms_fermi_velocity_1e5_m_per_s": null, "resistivity_times_mean_free_path_1e-16_ohm_m2": null}, "structure": {"cell": {"a": 5.815}, "sites": [["Ga", "4e", 0.2615, 0.2615, 0.2615], ["Bi", "1a", 0, 0, 0], ["As", "3c", 0, 0.5, 0.5]], "relaxed_in": "r²SCAN+rVV10", "starting_structure": "a calculated one from the Materials Project"}, "ground_state": {"method": "r²SCAN+rVV10", "program": "dft", "energy_above_hull_meV_per_atom": 57, "magnetic_order": "none"}, "notes_on_the_results": {"notes": ["BoltzTraP2 interpolated the bands from 110 irreducible k-points. The sums over the Fermi surface are at 300 K, without spin–orbit coupling. The plasma frequency is Drude's, unscreened. All electrons are taken to have one mean free path λ, which isn't calculated. Correlations that make electrons heavier are left out. The figures below failed a check, so they are only a guide, and aren't given as values.", "The plasma frequency is 0.18 eV in all directions. The root-mean-square velocity is 5.20 × 10⁵ m/s.", "The resistivity times λ is 10000 × 10⁻¹⁶ Ω m² in all directions. A product of over 999 isn't given as a value, since it is only rough, and the k-mesh's noise can make it far too low.", "With under 0.02 states per eV and atom at the Fermi level the sums are unsure, since the k-meshes may miss or misjudge such small pockets of carriers. The valence and conduction bands overlap by next to nothing, if at all, so the number of carriers depends strongly on the temperature.", "A plasma frequency under 0.2 eV may be mostly the k-mesh's noise.", "The remaining notes are on the crystal's structure and ground state.", "The ground state's bands, in r²SCAN+rVV10, touch or overlap only slightly, and that functional can close a real gap."]}, "run_times": {"this_property": ["r²SCAN+rVV10 single point with band energies, 2 runs (8 atoms, 256 k-points): 14 s (bands at 28 k-points) and 18 s (bands at 55 k-points) on 4 vCPUs (AMD EPYC).", "r²SCAN+rVV10 single point with band energies, 3 runs (8 atoms, 256 k-points): from 12 s (bands at 110 k-points) to 14 s (bands at 320 k-points) on 16 vCPUs (AMD EPYC), summing to 39 s.", "BoltzTraP2, band interpolation and Boltzmann transport, 3 runs (8 atoms, 4 bands): from 3 s (28 irreducible k-points) to 3 s (110 irreducible k-points) on 4 vCPUs (AMD EPYC), summing to 9 s.", "Together these used 13 vCPU-minutes."]}}